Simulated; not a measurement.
{"formula": "ZrTi4Fe5", "space_group": "P4/mmm", "property": "magnetic ordering temperature, exchange couplings and magnons", "method": {"name": "r²SCAN linear response, with a classical Monte Carlo", "program": "The DFT code and UppASD 6.0.2"}, "notes": ["The spins are turned slightly, with all the electrons free to relax, and the energy is mapped on E = −Σ J e·e over pairs of unit vectors, so a positive J favours parallel spins.", "The Curie–Weiss temperature is much rougher than an ordering temperature, and can have the wrong sign where couplings compete.", "A coupling's neighbours are the number of such pairs that an atom of its first site has, on average.", "An element's sites are numbered as they come in the structure.", "The remaining notes are on the crystal's structure and ground state.", "r²SCAN puts the magnetic metals Cr, Fe and Co too low in energy beside many of their compounds, so one that has been made can seem unstable, most of all where that element is among its competing phases.", "r²SCAN can give a metal moments that are too large, or that the real one lacks, and can choose the wrong order."], "caution": "Some of these results are doubtful; see the notes after them.", "values": {"curie_temperature_K": 1200, "mean_field_temperature_K": 1490, "curie_weiss_temperature_K": 1450, "model_keeps_the_order": true, "magnon_bandwidth_meV": 678, "mean_spins_by_hirshfeld_partitioning_μB": {"Fe1": 1.72, "Fe2": 1.7, "Fe3": 1.76}, "chief_couplings": [{"pair": "Fe2–Fe3", "distance_Å": 2.95, "neighbours": 1, "J_meV": 44.5}, {"pair": "Fe1–Fe3", "distance_Å": 2.96, "neighbours": 2, "J_meV": 39.7}, {"pair": "Fe1–Fe1", "distance_Å": 3.04, "neighbours": 4, "J_meV": 45.9}, {"pair": "Fe2–Fe2", "distance_Å": 3.04, "neighbours": 4, "J_meV": 38.9}, {"pair": "Fe2–Fe2", "distance_Å": 3.48, "neighbours": 1, "J_meV": 55.4}, {"pair": "Fe3–Fe3", "distance_Å": 3.04, "neighbours": 4, "J_meV": 46.5}]}, "structure": {"cell": {"a": 3.042, "c": 15.31}, "sites": [["Zr", "1a", 0, 0, 0], ["Ti", "2g", 0, 0, 0.2075], ["Ti", "2g", 0, 0, 0.4029], ["Fe", "1d", 0.5, 0.5, 0.5], ["Fe", "2h", 0.5, 0.5, 0.1136], ["Fe", "2h", 0.5, 0.5, 0.3065]], "relaxed_in": "r²SCAN", "starting_structure": "a calculated one from the Alexandria database"}, "ground_state": {"method": "r²SCAN", "program": "dft", "energy_above_hull_meV_per_atom": 59, "magnetic_order": "ferrimagnetic"}, "notes_on_the_results": {"notes": ["In this calculation it is a metal. The moments on Zr (0.77 μB), Ti1 (1.13 μB) and Ti2 (1.15 μB) count as induced, and not as spins. Induced moments are by Hirshfeld's partitioning. The spins of Fe1, Fe2 and Fe3 are given the atoms' own moments, by Hirshfeld's partitioning, since the DFT code's figure for the moment that turns with each is much smaller, or of the other sign. The magnons depend on that choice, and are rough.", "All of one atom's couplings add up to: Fe1 +416, Fe2 +316, Fe3 +407 meV. The model fades them out between 12 and 24 Å, and each sum is of the faded ones, though the chief couplings are given whole. Couplings that aren't listed change these sums markedly.", "In the model this order is stable against every small turn, so no spiral, canting or other order lies lower.", "The magnons are from linear spin-wave theory without anisotropy, and the stiffness D of ħω = Dq² is 2340 meV Å², the geometric mean of three principal values that run from 1200 to 3200. That is an exchange stiffness A of 22 pJ/m. The stiffness is for the crystal's own net moment, which is 0.38 times the sum of the model's spins. With the two so far apart, neither stiffness is given as a value. The higher magnons would be broadened by the electrons' spin flips.", "The response is on a k-mesh of 648 points, with a smearing of 0.1 eV.", "A metal's distant couplings converge slowly. In our test on 142 metals of up to 16 atoms, by the force theorem, a k-mesh 1.5 times as fine, with the couplings faded out by 36 Å, changed the mean-field temperature by a median 1%. It changed those stiffnesses and magnon speeds that we would give as values by a median 3%, and one in ten by over 14%, and it reversed the order's stability against small turns in 9 of the metals."]}, "run_times": {"this_property": ["r²SCAN single point (10 atoms, 98 k-points, spin-polarised, light settings): 7 s on 4 vCPUs (AMD EPYC).", "r²SCAN single point with exchange couplings (10 atoms, 648 k-points, spin-polarised): 6.8 min on 8 vCPUs (Intel Xeon).", "UppASD, classical Heisenberg Monte Carlo temperature scan with the model's ground state and spin waves (5 spins and 5,131 couplings per cell, supercells of some thousands of spins): 16 min on 4 vCPUs (AMD EPYC).", "Together these used 2.0 vCPU-hours."]}}